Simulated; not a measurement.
{"series": "Al0.75Sc0.25N with 1 X on cation sites and 1 Hf on cation sites, in a cell of 48 formula units, stress-free", "what_changes": "the element X", "about": "These values are gathered from the members' own records, and the series may have further members that aren't given here. A pair of members is compared in the methods that have both. The methods disagree on it if two put it in opposite orders, each by more than any stated margin, and it's otherwise too close to tell if one is within that margin. Signs are counted likewise. A percentage is null where the mean size is within the margin. Agreement between methods doesn't show that they're right.", "quantities": [{"quantity": "the rock salt phase's energy over the wurtzite phase's, in meV per formula unit", "methods_and_checks": ["DFT, from structures that the learned potential PET-MAD proposed. Each semilocal functional has its own relaxations, and any other method is a single point on those of r²SCAN+rVV10. Rock salt's cations are always quasi-random. The nearest checks against measurements follow, for r²SCAN+rVV10. The dopant's share past which rock salt is lower than wurtzite, against where it first appears in films: 33% off on 4 values (mark 25%). This missed our marks. It's 49% against 35 to 40% in AlScN, 37% against 58% in ZnMgO, and 19% against 30% in AlCrN."], "members": [{"member": "Mg", "r²SCAN+rVV10": 145.3, "r²SCAN": 190.3, "PBEsol": 64.4, "LDA": 43.2, "HSE06": 149.7}, {"member": "Ca", "r²SCAN+rVV10": 162.3, "r²SCAN": 207.6, "PBEsol": 80.2, "LDA": 59.4, "HSE06": 167.9}, {"member": "Zn", "r²SCAN+rVV10": 161.0, "r²SCAN": 206.4, "PBEsol": 80.0, "LDA": 59.9, "HSE06": 165.7}], "agreement": {"margin": 2.0, "all methods": {"on_each_member's_sign": {"agree": 3, "disagree": 0}, "on_each_pair's_order": {"agree": 2, "disagree": 0, "too_close_to_tell": 1}}, "r²SCAN against r²SCAN+rVV10": {"on_each_member's_sign": {"agree": 3, "disagree": 0}, "on_each_pair's_order": {"agree": 2, "disagree": 0, "too_close_to_tell": 1}, "mean_difference": 45.2, "mean_absolute_difference_as_percent_of_the_mean_size": 29.0, "mean_absolute_difference_in_changes_between_members_as_percent_of_their_mean_size": 2.4}, "PBEsol against r²SCAN+rVV10": {"on_each_member's_sign": {"agree": 3, "disagree": 0}, "on_each_pair's_order": {"agree": 2, "disagree": 0, "too_close_to_tell": 1}, "mean_difference": -81.3, "mean_absolute_difference_as_percent_of_the_mean_size": 52.1, "mean_absolute_difference_in_changes_between_members_as_percent_of_their_mean_size": 7.1}, "LDA against r²SCAN+rVV10": {"on_each_member's_sign": {"agree": 3, "disagree": 0}, "on_each_pair's_order": {"agree": 2, "disagree": 0, "too_close_to_tell": 1}, "mean_difference": -102.0, "mean_absolute_difference_as_percent_of_the_mean_size": 65.3, "mean_absolute_difference_in_changes_between_members_as_percent_of_their_mean_size": 10.6}, "HSE06 against r²SCAN+rVV10": {"on_each_member's_sign": {"agree": 3, "disagree": 0}, "on_each_pair's_order": {"agree": 2, "disagree": 0, "too_close_to_tell": 1}, "mean_difference": 4.9, "mean_absolute_difference_as_percent_of_the_mean_size": 3.1, "mean_absolute_difference_in_changes_between_members_as_percent_of_their_mean_size": 7.1}}}, {"quantity": "the wurtzite phase's gap, in eV", "methods_and_checks": ["DFT, from structures that the learned potential PET-MAD proposed. Each semilocal functional has its own relaxations, and any other method is a single point on those of r²SCAN+rVV10. The gap counts a defect's level. The nearest checks against measurements follow. The HSE06 gap, against AlScN, AlBN, AlYN and ZnMgO films: 12% off on 13 values (mark 10%); the changes are 39% off; 7 of 8 go the right way. This missed our marks."], "members": [{"member": "Mg", "r²SCAN+rVV10": 3.86, "r²SCAN": 3.88, "PBEsol": 3.37, "LDA": 3.34, "HSE06": 4.75}, {"member": "Ca", "r²SCAN+rVV10": 3.77, "r²SCAN": 3.79, "PBEsol": 3.31, "LDA": 3.29, "HSE06": 4.69}, {"member": "Zn", "r²SCAN+rVV10": 3.65, "r²SCAN": 3.67, "PBEsol": 3.2, "LDA": 3.16, "HSE06": 4.57}], "agreement": {"margin": 0.03, "all methods": {"on_each_member's_sign": {"agree": 3, "disagree": 0}, "on_each_pair's_order": {"agree": 3, "disagree": 0}}, "r²SCAN against r²SCAN+rVV10": {"on_each_member's_sign": {"agree": 3, "disagree": 0}, "on_each_pair's_order": {"agree": 3, "disagree": 0}, "mean_difference": 0.02, "mean_absolute_difference_as_percent_of_the_mean_size": 0.5, "mean_absolute_difference_in_changes_between_members_as_percent_of_their_mean_size": 0.0}, "PBEsol against r²SCAN+rVV10": {"on_each_member's_sign": {"agree": 3, "disagree": 0}, "on_each_pair's_order": {"agree": 3, "disagree": 0}, "mean_difference": -0.467, "mean_absolute_difference_as_percent_of_the_mean_size": 12.4, "mean_absolute_difference_in_changes_between_members_as_percent_of_their_mean_size": 19.0}, "LDA against r²SCAN+rVV10": {"on_each_member's_sign": {"agree": 3, "disagree": 0}, "on_each_pair's_order": {"agree": 3, "disagree": 0}, "mean_difference": -0.497, "mean_absolute_difference_as_percent_of_the_mean_size": 13.2, "mean_absolute_difference_in_changes_between_members_as_percent_of_their_mean_size": 19.0}, "HSE06 against r²SCAN+rVV10": {"on_each_member's_sign": {"agree": 3, "disagree": 0}, "on_each_pair's_order": {"agree": 3, "disagree": 0}, "mean_difference": 0.91, "mean_absolute_difference_as_percent_of_the_mean_size": 24.2, "mean_absolute_difference_in_changes_between_members_as_percent_of_their_mean_size": 14.3}}}, {"quantity": "the barrier to uniform reversal by the layered hexagonal structure, in meV per formula unit", "methods_and_checks": ["DFT, from structures that the learned potential PET-MAD proposed. Each semilocal functional has its own relaxations, and any other method is a single point on those of r²SCAN+rVV10. A barrier is its top over the starting state, so it leaves out the larger climb from any lower structure on the way. Barriers have no measured values. The nearest checks against measurements follow, for r²SCAN+rVV10. The steepest slope of a uniform reversal's energy against its polarisation, in stress-free cells, against alloy films' coercive fields: 4.0 times as large on 9 values (mark 50%). This missed our marks. In clamped AlScN it's 6 times. Films switch by nuclei and moving walls. That slope's relative changes, against those of coercive fields: the changes are 39% off; 12 of 14 go the right way. This met our marks."], "members": [{"member": "Mg", "r²SCAN+rVV10": 107.2, "r²SCAN": 116.6, "PBEsol": 75.6, "LDA": 69.8, "HSE06": 105.0}, {"member": "Ca", "r²SCAN+rVV10": 116.3, "r²SCAN": 125.8, "PBEsol": 82.7, "LDA": 77.0, "HSE06": 114.1}, {"member": "Zn", "r²SCAN+rVV10": 113.7, "r²SCAN": 123.4, "PBEsol": 80.8, "LDA": 75.1, "HSE06": 111.5}], "agreement": {"margin": 2.0, "all methods": {"on_each_member's_sign": {"agree": 3, "disagree": 0}, "on_each_pair's_order": {"agree": 2, "disagree": 0, "too_close_to_tell": 1}}, "r²SCAN against r²SCAN+rVV10": {"on_each_member's_sign": {"agree": 3, "disagree": 0}, "on_each_pair's_order": {"agree": 3, "disagree": 0}, "mean_difference": 9.53, "mean_absolute_difference_as_percent_of_the_mean_size": 8.5, "mean_absolute_difference_in_changes_between_members_as_percent_of_their_mean_size": 3.3}, "PBEsol against r²SCAN+rVV10": {"on_each_member's_sign": {"agree": 3, "disagree": 0}, "on_each_pair's_order": {"agree": 2, "disagree": 0, "too_close_to_tell": 1}, "mean_difference": -32.7, "mean_absolute_difference_as_percent_of_the_mean_size": 29.1, "mean_absolute_difference_in_changes_between_members_as_percent_of_their_mean_size": 22.0}, "LDA against r²SCAN+rVV10": {"on_each_member's_sign": {"agree": 3, "disagree": 0}, "on_each_pair's_order": {"agree": 2, "disagree": 0, "too_close_to_tell": 1}, "mean_difference": -38.4, "mean_absolute_difference_as_percent_of_the_mean_size": 34.2, "mean_absolute_difference_in_changes_between_members_as_percent_of_their_mean_size": 20.9}, "HSE06 against r²SCAN+rVV10": {"on_each_member's_sign": {"agree": 3, "disagree": 0}, "on_each_pair's_order": {"agree": 3, "disagree": 0}, "mean_difference": -2.2, "mean_absolute_difference_as_percent_of_the_mean_size": 2.0, "mean_absolute_difference_in_changes_between_members_as_percent_of_their_mean_size": 0.0}}}, {"quantity": "the barrier on the lowest free path found, in meV per formula unit", "methods_and_checks": ["DFT, from structures that the learned potential PET-MAD proposed. Each semilocal functional has its own relaxations, and any other method is a single point on those of r²SCAN+rVV10. A barrier is its top over the starting state, so it leaves out the larger climb from any lower structure on the way. On a free path the rows of atoms needn't reverse in step, so its barrier depends on the cell's size. The main method is r²SCAN+rVV10. The other methods have only the saddle that is highest in the main one. Barriers have no measured values. The nearest checks against measurements follow, for r²SCAN+rVV10. The steepest slope of a uniform reversal's energy against its polarisation, in stress-free cells, against alloy films' coercive fields: 4.0 times as large on 9 values (mark 50%). This missed our marks. In clamped AlScN it's 6 times. Films switch by nuclei and moving walls. That slope's relative changes, against those of coercive fields: the changes are 39% off; 12 of 14 go the right way. This met our marks."], "members": [{"member": "Mg", "r²SCAN+rVV10": 70.1, "r²SCAN": 67.9, "PBEsol": 66.3, "LDA": 68.2, "HSE06": 66.5}, {"member": "Ca", "r²SCAN+rVV10": 74.9, "r²SCAN": 71.8, "PBEsol": 70.8, "LDA": 73.8, "HSE06": 70.7}, {"member": "Zn", "r²SCAN+rVV10": 70.3, "r²SCAN": 68.1, "PBEsol": 66.4, "LDA": 68.2, "HSE06": 66.7}], "agreement": {"margin": 2.0, "all methods": {"on_each_member's_sign": {"agree": 3, "disagree": 0}, "on_each_pair's_order": {"agree": 2, "disagree": 0, "too_close_to_tell": 1}}, "r²SCAN against r²SCAN+rVV10": {"on_each_member's_sign": {"agree": 3, "disagree": 0}, "on_each_pair's_order": {"agree": 2, "disagree": 0, "too_close_to_tell": 1}, "mean_difference": -2.5, "mean_absolute_difference_as_percent_of_the_mean_size": 3.5, "mean_absolute_difference_in_changes_between_members_as_percent_of_their_mean_size": 18.8}, "PBEsol against r²SCAN+rVV10": {"on_each_member's_sign": {"agree": 3, "disagree": 0}, "on_each_pair's_order": {"agree": 2, "disagree": 0, "too_close_to_tell": 1}, "mean_difference": -3.93, "mean_absolute_difference_as_percent_of_the_mean_size": 5.5, "mean_absolute_difference_in_changes_between_members_as_percent_of_their_mean_size": 6.3}, "LDA against r²SCAN+rVV10": {"on_each_member's_sign": {"agree": 3, "disagree": 0}, "on_each_pair's_order": {"agree": 2, "disagree": 0, "too_close_to_tell": 1}, "mean_difference": -1.7, "mean_absolute_difference_as_percent_of_the_mean_size": 2.4, "mean_absolute_difference_in_changes_between_members_as_percent_of_their_mean_size": 20.8}, "HSE06 against r²SCAN+rVV10": {"on_each_member's_sign": {"agree": 3, "disagree": 0}, "on_each_pair's_order": {"agree": 2, "disagree": 0, "too_close_to_tell": 1}, "mean_difference": -3.8, "mean_absolute_difference_as_percent_of_the_mean_size": 5.3, "mean_absolute_difference_in_changes_between_members_as_percent_of_their_mean_size": 12.5}}}, {"quantity": "the polarisation that reverses by the layered hexagonal structure, in μC/cm²", "methods_and_checks": ["DFT, from structures that the learned potential PET-MAD proposed. Each semilocal functional has its own relaxations, and any other method is a single point on those of r²SCAN+rVV10. The nearest checks against measurements follow, for r²SCAN+rVV10. The polarisation, against the remanent one of AlScN, AlBN, AlYN, AlGdN, GaScN and ZnMgO films: 7% off on 15 values (mark 10%); the changes are 37% off; 6 of 6 go the right way. This met our marks."], "members": [{"member": "Mg", "r²SCAN+rVV10": 114.9, "r²SCAN": 115.3, "PBEsol": 113.5, "LDA": 114.3}, {"member": "Ca", "r²SCAN+rVV10": 114.4, "r²SCAN": 114.8, "PBEsol": 113.0, "LDA": 113.8}, {"member": "Zn", "r²SCAN+rVV10": 115.6, "r²SCAN": 116.0, "PBEsol": 114.3, "LDA": 115.2}], "agreement": {"margin": 0.3, "all methods": {"on_each_member's_sign": {"agree": 3, "disagree": 0}, "on_each_pair's_order": {"agree": 3, "disagree": 0}}, "r²SCAN against r²SCAN+rVV10": {"on_each_member's_sign": {"agree": 3, "disagree": 0}, "on_each_pair's_order": {"agree": 3, "disagree": 0}, "mean_difference": 0.4, "mean_absolute_difference_as_percent_of_the_mean_size": 0.3, "mean_absolute_difference_in_changes_between_members_as_percent_of_their_mean_size": 0.0}, "PBEsol against r²SCAN+rVV10": {"on_each_member's_sign": {"agree": 3, "disagree": 0}, "on_each_pair's_order": {"agree": 3, "disagree": 0}, "mean_difference": -1.37, "mean_absolute_difference_as_percent_of_the_mean_size": 1.2, "mean_absolute_difference_in_changes_between_members_as_percent_of_their_mean_size": 8.3}, "LDA against r²SCAN+rVV10": {"on_each_member's_sign": {"agree": 3, "disagree": 0}, "on_each_pair's_order": {"agree": 3, "disagree": 0}, "mean_difference": -0.533, "mean_absolute_difference_as_percent_of_the_mean_size": 0.5, "mean_absolute_difference_in_changes_between_members_as_percent_of_their_mean_size": 16.7}}}]}